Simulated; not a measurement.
{"formula": "CoI2", "space_group": "P-3m1", "property": "relaxed structure and ground state", "method": {"name": "LDA", "program": "dft", "in_general": "The crystal is relaxed with density functional theory in a plane-wave PAW code, using LDA, the local density approximation, with spin. DFT starts from a learned potential's guess (PET-MAD or PET-OMat) where that lies near the starting structure, and from the starting structure too where the guess goes far. A few collinear magnetic orders are tried wherever a moment survives, and the relaxation keeps the starting symmetry unless such an order lowers it. All this is at 0 K, for perfectly ordered crystals, without zero-point energy, spin–orbit coupling, a Hubbard U or long-range dispersion forces.", "caveats": ["The ground state's runs didn't search the filling of the open d or f shell, so a state of lower energy, perhaps with a gap, may have been missed.", "Its PAW files were made for PBE, and in tests two programs' LDA formation energies typically differed by 0.01 eV per atom, and by 0.02 in oxides."]}, "caution": "Some of these results are doubtful; see the notes after them.", "structure": {"cell": {"a": 3.762, "c": 6.039}, "sites": [["Co", "1a", 0, 0, 0], ["I", "2d", "1/3", "2/3", 0.2311]], "relaxed_in": "LDA", "starting_structure": "a calculated one from the Materials Project", "before_relaxation": {"space_group": "P-3m1", "cell": {"a": 3.892, "c": 6.634}, "sites": [["Co", "1a", 0, 0, 0], ["I", "2d", "1/3", "2/3", 0.2228]]}}, "values": {"volume_Å3_per_atom": 24.67, "density_g_per_cm3": 7.02, "formation_energy_eV_per_atom": -0.022, "band_gap_eV": 0.0, "magnetic_order": "ferromagnetic", "net_spin_moment_μB_per_formula_unit": 1.0, "largest_atomic_spin_moment_μB": 0.83}, "measured": ["Measured at an unlisted temperature: a = 3.960 Å and c = 6.650 Å (Wyckoff, Crystal Structures, volume 1, 1963; COD 9009100). The relaxed volume is 18.0% smaller. Only the cell is compared, since that entry's coordinates are uncertain."], "notes_on_the_results": {"notes": ["Relaxed CoI₂: space group P-3m1, 3 atoms in the primitive cell, 24.67 Å³ per atom, 7.02 g/cm³", "Neighbours: Co has 6 I at 2.58 Å [CoI₆ octahedron, angles 86 to 94°]. I has 3 Co at 2.58 Å. The shortest Co–Co distance is 3.76 Å.", "The strongest bonds, judged by their lengths, form layers, and the shortest contact between those is I–I at 3.91 Å.", "Formation energy: −0.022 eV per atom, from ferromagnetic hcp Co (space group P6_3/mmc) and solid I₂ (space group Cmce).", "Magnetism: ferromagnetic, with a net moment of 1.00 μB per formula unit (μ₀M = 0.157 T). The moments within atomic spheres, whose radii are about 0.4 of each atom's shortest bond and so grow with it, are Co 0.83, I 0.04 μB.", "This is the lowest state found from 20 collinear starts. On the structure relaxed from parallel spins, rougher runs with fewer k-points give the states these energies in meV per Co, by the share of Co–Co pairs that are opposed: parallel, 0; 2/3 at 3.76 Å, all at 6.02 Å and 2/3 at 6.52 Å, +7.1; 2/3 at 3.76 Å, none at 6.02 Å and 1/3 at 6.52 Å, +7.1; 2/3 at 3.76 Å, half at 6.02 Å and 1/3 at 6.52 Å, +7.4. With each relaxed and with the full k-points, the best other state lies 6.6 meV per Co higher. The list leaves out further states, from +7.5 up.", "The Co ions lie on a symmetry axis with their d level partly filled. Uniform strains that split it led to no clearly lower state, but no run started from a Jahn–Teller distortion that alternates from ion to ion. So LDA could have missed a gap that needs such a distortion, or an order of the orbitals or charges.", "Band gap (LDA): none, so it is a metal. The density of states at the Fermi level, averaged over about 0.1 eV, is 0.72 per eV per atom. Its spin polarisation is 92%, in favour of the majority spin. It is a half-metal: the minority spin has a gap of 0.44 eV, with the Fermi level 0.35 eV above the gap's lower edge. But the average reaches an edge of that gap, so the polarisation isn't a half-metal's 100% in the other spin, and the crystal may only be near one."]}, "run_times": {"this_calculation": ["LDA single point, 24 runs: from 1 s (3 atoms, 288 k-points, light settings) to 32 s (6 atoms, 144 k-points, spin-polarised, light settings) on 4 vCPUs, summing to 3.9 min.", "LDA single point, 2 runs (spin-polarised, light settings): 7 s (12 atoms, 128 k-points) and 51 s (6 atoms, 144 k-points) on 16 vCPUs.", "LDA relaxation, 2 runs (3 atoms, spin-polarised): 27 s (600 k-points, 5 steps) and 72 s (576 k-points, 10 steps) on 4 vCPUs.", "LDA relaxation, 8 runs (spin-polarised): from 40 s (12 atoms, 120 k-points, 7 steps) to 5.8 min (12 atoms, 1,152 k-points, 6 steps) on 16 vCPUs, summing to 21 min.", "LDA single point with band energies (3 atoms, 4,608 k-points, bands at 333 k-points, spin-polarised): 22 s on 16 vCPUs (Intel Xeon).", "LDA single point with band energies, 2 runs (3 atoms, 4,608 k-points, spin-polarised): 33 s (bands at 42 k-points) and 35 s (bands at 67 k-points) on 4 vCPUs (AMD EPYC).", "Together these used 6.3 vCPU-hours."]}}